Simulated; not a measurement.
{"formula": "TlYbS2", "space_group": "R-3m", "property": "a calculation that gave no result", "of": {"calculation": "an absorption spectrum", "settings": {"gap": "HSE06", "wavelength": 589, "thickness": 500}}, "method": {"name": "an absorption spectrum, for the crystal as relaxed in r²SCAN", "program": "dft"}, "notes": ["The remaining notes are on the crystal's structure and ground state.", "r²SCAN binds trivalent Yb too weakly, by about 0.6 eV for each Yb atom beyond its usual error, and divalent YbCl₂ by 0.4, in our tests against measurement. It also puts Yb's filled 4f levels too high, which narrows the gap of a compound of divalent Yb or closes it.", "The ground state leaves out spin–orbit coupling, which may narrow its gap.", "Beside the open 4f shell of trivalent Ce, Eu or Yb, the gap in r²SCAN usually opens at the 4f levels, and was 4 to 8 times too narrow in our tests on five oxides.", "r²SCAN can choose the wrong magnetic order, or give one to a crystal that really has none."], "structure": {"cell": {"a": 4.004, "c": 21.864}, "sites": [["Tl", "3a", 0, 0, 0], ["Yb", "3b", 0, 0, 0.5], ["S", "6c", 0, 0, 0.2325]], "relaxed_in": "r²SCAN", "starting_structure": "a calculated one from the Materials Project"}, "ground_state": {"method": "r²SCAN", "program": "dft", "energy_above_hull_meV_per_atom": 8, "magnetic_order": "antiferromagnetic"}, "notes_on_the_results": {"notes": ["The electrons settled in another state when the spectrum was calculated."]}, "run_times": {"this_calculation": ["r²SCAN single point with independent-particle optics (8 atoms, 1,568 k-points, 48 empty bands, spin-polarised): 25 min on 16 vCPUs (AMD EPYC)."]}}